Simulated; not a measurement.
{"formula": "Sr2ZnSbN", "space_group": "P2_1/m", "property": "Seebeck coefficient against doping and temperature", "of": {"carriers": "electrons"}, "method": {"name": "Boltzmann equation at a constant relaxation time, on r²SCAN's bands with spin–orbit coupling and without rVV10", "program": "The DFT code and BoltzTraP2 26.3.1", "known_error": "In our tests on 18 doped crystals with gaps under 1 eV in r²SCAN, it missed 76 measured coefficients by 24 μV/K in the median, and nine in ten by under 100."}, "notes": ["BoltzTraP2 interpolated the bands from 479 k-points that symmetry leaves distinct, and misses further points near the edges by about 1 meV.", "Each mass is that of one parabolic band with as many electrons and the same conductivity or Seebeck coefficient. Those are of the electrons alone, and count the undoped crystal's own among them.", "The values without an axis are for grains of all orientations side by side. In so low a symmetry the axes are the conductivity's principal ones, which are found anew at each doping and temperature.", "While one sign of carrier conducts, the coefficient depends on how the relaxation time changes with energy, and not on its length. The second set of values has scattering in proportion to the density of states, which in doped crystals missed measurements by more, nearly always falling short, and sometimes had the wrong sign.", "The highest power factor is sought among the dopings of 10¹⁷ to 10²¹ per cm³ that give the coefficient the carriers' own sign, and leave the Fermi level within 0.5 eV of the gap.", "Doping only moves the Fermi level in the static crystal's bands, which is crude at 10²¹ per cm³. Phonon drag and polarons are left out, and whether the crystal can be so doped or so heated isn't calculated.", "The remaining notes are on the crystal's structure and ground state.", "Without spin–orbit coupling, a narrow gap in r²SCAN+rVV10 of a compound of Sb, Te, Hg or Tl can be too wide as well as too narrow."], "caution": "Some of these results are doubtful; see the notes after them.", "structure": {"cell": {"a": 7.069, "b": 4.184, "c": 8.776, "beta": 108.42}, "sites": [["Sr", "2e", 0.1888, 0.25, 0.3687], ["Sr", "2e", 0.1959, 0.25, 0.9686], ["Zn", "2e", 0.5506, 0.25, 0.7585], ["Sb", "2e", 0.68, 0.25, 0.3011], ["N", "2e", 0.8327, 0.25, 0.8316]], "relaxed_in": "r²SCAN+rVV10", "starting_structure": "a calculated one from the Alexandria database"}, "values": {"net_doping_per_cm3": [1e+18, 1e+19, 1e+20, 1e+21], "seebeck_coefficient_microvolt_per_K": {"300 K": [-584, -387, -198, -56], "600 K": [-605, -471, -276, -101], "900 K": [155, -380, -319, -134]}, "seebeck_coefficient_with_scattering_by_density_of_states_microvolt_per_K": {"300 K": [-527, -331, -150, -25], "600 K": [-230, -415, -227, -65], "900 K": [390, 53, -265, -101]}, "seebeck_coefficient_by_axis_microvolt_per_K": {"best conducting": {"300 K": [-591, -393, -204, -66], "600 K": [-564, -483, -289, -118], "900 K": [283, -309, -335, -153]}, "second": {"300 K": [-585, -388, -198, -49], "600 K": [-652, -464, -268, -85], "900 K": [-311, -478, -304, -111]}, "third": {"300 K": [-567, -369, -180, -42], "600 K": [-612, -451, -256, -84], "900 K": [-69, -416, -299, -116]}}, "conductivity_over_relaxation_time_1e18_per_ohm_m_s": {"300 K": [0.035, 0.35, 3.4, 27], "600 K": [0.032, 0.31, 3.0, 25], "900 K": [0.21, 0.31, 2.6, 22]}, "conductivity_over_relaxation_time_by_axis_1e18_per_ohm_m_s": {"best conducting": {"300 K": [0.045, 0.45, 4.4, 39], "600 K": [0.046, 0.42, 4.1, 38], "900 K": [0.48, 0.49, 3.8, 36]}, "second": {"300 K": [0.043, 0.43, 4.2, 33], "600 K": [0.038, 0.37, 3.6, 28], "900 K": [0.1, 0.32, 3.0, 24]}, "third": {"300 K": [0.018, 0.18, 1.7, 10], "600 K": [0.014, 0.13, 1.3, 9.0], "900 K": [0.057, 0.12, 1.0, 7.8]}}, "undoped_seebeck_coefficient_microvolt_per_K": {"600 K": 330, "900 K": 246}, "undoped_seebeck_coefficient_with_scattering_by_density_of_states_microvolt_per_K": {"600 K": 567, "900 K": 391}, "undoped_seebeck_coefficient_by_axis_microvolt_per_K": {"best conducting": {"600 K": 475, "900 K": 344}, "second": {"600 K": -241, "900 K": -166}, "third": {"600 K": 28, "900 K": -26}}, "undoped_conductivity_over_relaxation_time_1e18_per_ohm_m_s": {"600 K": 0.015, "900 K": 0.24}, "undoped_conductivity_over_relaxation_time_by_axis_1e18_per_ohm_m_s": {"best conducting": {"600 K": 0.035, "900 K": 0.56}, "second": {"600 K": 0.0066, "900 K": 0.096}, "third": {"600 K": 0.0042, "900 K": 0.058}}, "undoped_carriers_of_each_sign_per_cm3": {"600 K": 1.1e+17, "900 K": 2e+18}, "fermi_level_above_the_conduction_band_bottom_eV": {"300 K": [-0.11, -0.05, 0.02, 0.16], "600 K": [-0.28, -0.16, -0.03, 0.14], "900 K": [-0.4, -0.29, -0.11, 0.12]}, "conductivity_mass_in_electron_masses": {"300 K": [0.79, 0.8, 0.82, 1.0], "600 K": [0.92, 0.92, 0.94, 1.1], "900 K": [1.1, 1.1, 1.1, 1.3]}, "seebeck_mass_in_electron_masses": {"300 K": [2.0, 2.0, 2.0, 1.9], "600 K": [2.0, 2.0, 2.0, 1.8], "900 K": [1.9, 1.9, 1.9, 1.7]}, "highest_power_factor_over_relaxation_time_1e10_W_per_m_K2_s": {"300 K": 14, "600 K": 31, "900 K": 43}, "doping_at_that_power_factor_per_cm3": {"300 K": 2e+20, "600 K": 4e+20, "900 K": 6e+20}, "seebeck_coefficient_at_that_power_factor_microvolt_per_K": {"300 K": -150, "600 K": -163, "900 K": -175}, "gap_of_these_bands_eV": 0.67}, "ground_state": {"method": "r²SCAN+rVV10", "program": "dft", "energy_above_hull_meV_per_atom": 0, "magnetic_order": "none"}, "notes_on_the_results": {"notes": ["The undoped crystal's own electrons and holes change the coefficient by 10 μV/K or more up to 10¹⁸ per cm³ at 600 K and up to 10¹⁹ at 900 K, and the second set's often at heavier doping and lower temperature too. Those values, of which some even have their sign reversed, hang on the gap, and on giving electrons and holes the same relaxation time. r²SCAN usually makes a gap too narrow. HSE06 gives these bands a gap of 1.00 eV.", "The bands have a gap of 0.67 eV, against a gap of 0.69 eV without spin–orbit coupling.", "Within 0.3 eV of their bottom, the conduction bands have minima at a point near k = (0.32, 0.5, −0.25) (2 valleys, shared by 2 bands). Here k is in the reciprocal axes of the conventional cell. Valleys with a barrier of under 15 meV between them count as one.", "The undoped values hang on the gap, and the coefficient above all on the assumption that electrons and holes have the same relaxation time. At 300 K the gap is too wide for the sums to give them."]}, "run_times": {"this_property": ["r²SCAN single point, 2 runs (10 atoms): 8 s (36 k-points) and 17 s (144 k-points) on 4 vCPUs (AMD EPYC).", "r²SCAN single point with band energies (10 atoms, 96 k-points, bands at 155 k-points): 12 s on 16 vCPUs (AMD EPYC).", "r²SCAN single point with band energies, 2 runs (10 atoms, 96 k-points): 9 s (bands at 15 k-points) and 9 s (bands at 10 k-points) on 4 vCPUs (AMD EPYC).", "r²SCAN+SOC single point with band energies, 4 runs (10 atoms, 72 k-points): from 16 s (bands at 49 k-points) to 55 s (bands at 255 k-points) on 16 vCPUs (AMD EPYC), summing to 2.3 min.", "BoltzTraP2, band interpolation and Boltzmann transport (10 atoms, 7 bands, 479 irreducible k-points): 19 s on 4 vCPUs (AMD EPYC).", "BoltzTraP2, band interpolation and search for valleys (10 atoms, 7 bands, 479 irreducible k-points): 14 s on 4 vCPUs (AMD EPYC).", "Together these used 45 vCPU-minutes."]}}